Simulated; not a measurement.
{"formula": "Ra2YUO6", "space_group": "I4/m", "property": "Bader charges", "method": {"name": "r²SCAN+U (U = 1 eV on uranium), with Bader's analysis of the density", "program": "our DFT code", "known_error": "In our tests on over 100 crystals, our DFT code's and VASP's mean charges of an element differed by 0.01 e in the median, and by about 0.3 e at most, in perchlorates, where our DFT code's match a calculation with all the electrons."}, "notes": ["A Bader charge is not an oxidation state: in a salt it's usually smaller, and in an alloy it also counts how the atoms share the space.", "Our own script averages the atoms' charges, and gives any maximum of the density on a bond between two like atoms of a non-metal or metalloid to those atoms.", "The values leave out spin–orbit coupling.", "The remaining notes are on the crystal's structure and ground state.", "Nearly all the compounds of Ra from which the hull is built are copies of like elements' compounds, so a missing competing phase is likelier than usual.", "The ground state's moments on uranium are the spins alone, without the orbital moments that spin–orbit coupling brings. The real moments on uranium, and their order, may be quite different, or they may vanish.", "In our tests on UO₂, CeO₂ and CeF₃, the gap in r²SCAN+U was about 1 to 3 eV too narrow (against the measured gaps in Chen and Kaltsoyannis, J. Phys. Chem. C 126, 11426, 2022; Lukens et al., Chemical Science, 2023; and Itoh et al., Journal of Luminescence, 2009).", "With spin–orbit coupling a gap in r²SCAN+U is usually too narrow, so it needn't be nearer the real one than the gap without.", "r²SCAN+U can choose the wrong magnetic order, or give one to a crystal that really has none."], "caution": "The crystal's structure or ground state is in some doubt; see the notes after the results.", "values": {"mean_charges_e": {"Ra": 1.61, "Y": 2.22, "U": 2.76, "O": -1.37}, "mean_basin_volumes_Å3": {"Ra": 26.9, "Y": 12.2, "U": 14.9, "O": 15.0}}, "structure": {"cell": {"a": 6.212, "c": 8.85}, "sites": [["Ra", "4d", 0, 0.5, 0.25], ["Y", "2a", 0, 0, 0], ["U", "2b", 0, 0, 0.5], ["O", "4e", 0, 0, 0.2557], ["O", "8h", 0.2253, 0.2865, 0]], "relaxed_in": "r²SCAN+U (U = 1 eV on uranium)", "starting_structure": "a guess, made by putting other elements into another crystal's structure, with its cell estimated from like compounds, by learned potentials and a fit to DFT's volumes"}, "ground_state": {"method": "r²SCAN+U", "program": "our DFT code", "energy_above_hull_meV_per_atom": 0, "magnetic_order": "antiferromagnetic", "kind_of_order_is_decided_in_this_method": false}, "notes_on_the_results": {"notes": ["The remaining notes are on the crystal's structure and ground state.", "The magnetic order is undecided, since the lowest states are too close to rank with confidence.", "The gap depends on the order: in r²SCAN+U and on the same k-points, another state, with a net moment of 1.0 μB per formula unit, has a gap that is 0.06 eV narrower."]}, "run_times": {"this_property": ["Our DFT code, r²SCAN+U single point with Bader charges (20 atoms, 108 k-points, spin-polarised): 60 s on 16 vCPUs (Intel Xeon)."]}}